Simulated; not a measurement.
{"formula": "Ba2CaAl2P4", "space_group": "C2/m", "property": "point defect", "of": {"defect": "Ca vacancy"}, "method": {"name": "HSE06 supercell at one k-point, with the atoms held where r²SCAN+rVV10 left them after a search in PBEsol, and corrected for its size", "program": "VASP 6.6.1, with our DFT code for the band gap and the permittivities, and pydefect 0.10.1 for the correction"}, "notes": ["Charges from +2 to −2 were calculated, in a supercell of 54 atoms whose images lie 10.7 Å apart. There, at one mean-value k-point, away from Γ, VASP relaxed 22 defect structures with PBEsol, and then, with r²SCAN+rVV10, the best at each charge that the defect held. A relaxation stops, often at its first step in the second functional, once it is predicted to gain under 4 meV more in the first or 8 meV in the second, and that gain is counted. One that runs out of steps may have up to 50 meV left. The size correction (after Kumagai and Oba) uses a static permittivity of 14.5 to 17.1 by axis.", "At a charge of 0 or above, the vacancy's holes can bond the anions around it in many ways. So further starting structures brought those anions together, or moved one towards the empty site. The most promising new structures, if any, were also relaxed in r²SCAN+rVV10, and count where it finds them clearly lower. A still lower one isn't ruled out.", "Only the nearest neighbours are listed, so longer bonds may be left out."], "caution": "The crystal's structure or ground state is in some doubt; see the notes after the results.", "values": {"host_band_gap_eV": 1.01, "stable_charges": [2, 0, -2], "further_charges_may_be_stable": true, "transition_levels": [{"charges": "+2/0", "above_valence_band_eV": 0.49, "below_conduction_band_eV": 0.53}, {"charges": "0/-2", "above_valence_band_eV": 0.7, "below_conduction_band_eV": 0.31}]}, "structure": {"cell": {"a": 15.568, "b": 4.015, "c": 7.581, "beta": 109.69}, "sites": [["Ba", "4i", 0.1233, 0, 0.5421], ["Ca", "2a", 0, 0, 0], ["Al", "4i", 0.329, 0, 0.0229], ["P", "4i", 0.2109, 0, 0.1747], ["P", "4i", 0.4723, 0, 0.2469]], "relaxed_in": "r²SCAN+rVV10", "starting_structure": "a calculated one from the Alexandria database"}, "ground_state": {"method": "r²SCAN+rVV10", "program": "our DFT code", "energy_above_hull_meV_per_atom": 6, "magnetic_order": "none"}, "notes_on_the_results": {"notes": ["VASP then ran HSE06 on four of the defect's structures and on the perfect cell, with the atoms held. Those are the states that were stable in r²SCAN or might become so, and the hybrid hasn't tested any other charge. The valence-band top is the perfect cell's highest level, moved by r²SCAN's step from its k-point to the true top, and the gap of 1.0 eV is HSE06's by our DFT code.", "As the Fermi level rises through the gap, the defect's charge goes from +2 to 0, then −2. (+2/0) lies 0.49 eV above the valence-band top and 0.53 eV below the conduction-band bottom. It takes more than one electron at once (negative U), and there the charge +1 lies 0.17 eV higher. (0/−2) lies 0.70 eV above the valence-band top and 0.31 eV below the conduction-band bottom. It takes more than one electron at once, and there the charge −1 lies at most 0.31 eV higher (which is what a free electron adds to the charge of 0), so the size of any negative U isn't known.", "Counting from the valence-band top, the study from r²SCAN+rVV10's energies, in the same gap, has (+2/0) at 0.44 eV; (0/−2) at 0.67 eV.", "At a charge of −2, its 6 nearest P (at first 2.87 to 3.10 Å away) move about 0.05 Å outwards, and its 4 nearest Al (at first 3.38 Å away) move about 0.05 Å inwards. At a charge of 0, one P atom nearby moves 1.0 Å towards the site, and then has 1 P at 2.30 Å, 1 Al at 2.34 Å and 1 Ca at 2.79 Å, while one other P atom moves 0.9 Å towards the site. At a charge of +2, one P atom nearby moves 1.5 Å towards the site, and then has 2 P at 2.26 Å and 1 Al at 2.43 Å, while 2 other P atoms move 0.8 to 1.1 Å towards the site.", "The remaining notes are on the crystal's structure and ground state.", "At its size, the gap in r²SCAN+rVV10 is typically 20 to 40% too narrow, by our tests, and can be under half the real one."], "on_the_method": {"known_error": "This sort of defect wasn't checked systematically, but donors' levels deeper than 0.1 eV were 0.3 eV from measured ones on average, and anion vacancies' 0.5 eV."}}, "run_times": {"this_property": ["Our DFT code, r²SCAN single point, 2 runs (9 atoms): 9 s (48 k-points) and 17 s (200 k-points) on 4 vCPUs (AMD EPYC).", "Our DFT code, r²SCAN single point with band energies (9 atoms, 108 k-points, bands at 179 k-points): 9 s on 16 vCPUs (AMD EPYC).", "Our DFT code, r²SCAN single point with band energies, 2 runs (9 atoms, 108 k-points): 12 s (bands at 37 k-points) and 20 s (bands at 32 k-points) on 4 vCPUs (AMD EPYC).", "Our DFT code, HSE06 single point with band energies (9 atoms, 80 k-points, bands at 3 k-points): 2.0 min on 16 vCPUs (AMD EPYC).", "Our DFT code, r²SCAN single point with band energies (9 atoms, 96 k-points, bands at 4 k-points): 12 s on 4 vCPUs (AMD EPYC).", "Our DFT code, r²SCAN DFPT Γ-point phonons, permittivity and Born charges with their ground state (9 atoms, 200 k-points, 945-point k-mesh for the density and further k-points of its own for the field's response): 1.7 min on 16 vCPUs (AMD EPYC).", "pydefect, finite-size charge corrections, 23 runs: 2 to 3 s each on 4 vCPUs (Intel Xeon), summing to 54 s.", "Its runs, timed or not, include those on the perfect crystal, and the semilocal search for the defect's structures."]}}